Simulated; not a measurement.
{"formula": "YRhSn", "space_group": "Pnma", "property": "orbital make-up of the electronic states", "method": {"name": "r²SCAN, with Löwdin's projections of the states", "program": "our DFT code", "known_error": "In our tests on 61 crystals, our DFT code and VASP agreed within 0.05 eV on a centre and 1 point on a share nine times in ten, but another choice of orbitals often changes a share by 10 to 60% of itself, and typically moves a centre by 0.1 eV, or by 0.3 for an early metal's d and 0.7 for a metal's p."}, "notes": ["Our DFT code projects the states on free atoms' orbitals, made orthogonal by Löwdin's method, and our own script averages over energy, so counts and shares are approximate.", "A shell's centre is the mean energy of the middle 80% of its filled states, over all its element's atoms, and its marks are the means around their 10% and 90% points. Its count includes its share of the bonds, so a formally empty shell has one too.", "Energies are from the Fermi level, and states are counted down to −12 eV, or −17 for Y 4d, Sn 5s and Sn 5p. A shell may have gaps between its marks, so its centre is a mean and needn't be a level. Weight in a distant band can pull a mark far out, and the centre too.", "Densities of states are of both spins, and are converged to about 5%, except beside narrow peaks and in dips. Those at the Fermi level are averaged over about 0.1 eV, so beside a steep edge they take in its tail.", "The rest of the states lies in shells that aren't named, such as most elements' outer s, or in no orbital, as between the atoms. Most metals' empty p shells aren't projected on, so their neighbours' counts and shares take in part of that weight.", "The d shell of Y is wide enough to take in part of the neighbours' states, so its weight in the filled states and at the Fermi level can be too high.", "These states are calculated without spin–orbit coupling, which would split Sn 5p."], "caution": "The crystal's structure or ground state is in some doubt; see the notes after the results.", "values": {"filled_shells": {"Y 4d": {"electrons_per_atom": 2.0, "centre_eV": -2.33, "lower_mark_eV": -6.4, "upper_mark_eV": -0.4}, "Rh 4d": {"electrons_per_atom": 8.4, "centre_eV": -2.5, "lower_mark_eV": -3.9, "upper_mark_eV": -1.2}, "Sn 5s": {"electrons_per_atom": 1.3, "centre_eV": -8.08, "lower_mark_eV": -8.9, "upper_mark_eV": -4.9}, "Sn 5p": {"electrons_per_atom": 2.9, "centre_eV": -2.93, "lower_mark_eV": -4.6, "upper_mark_eV": -0.7}}, "states_at_the_fermi_level_per_eV_per_atom": 0.52, "mean_states_per_eV_per_atom_in_ranges_from_the_fermi_level": {"−1.5 to 0 eV": 0.62, "−0.3 to 0 eV": 0.46, "0 to 0.3 eV": 0.69, "0 to 1.5 eV": 0.56}, "shares_at_the_fermi_level_percent": {"Y 4d": 35, "Rh 4d": 32, "Sn 5p": 25, "Sn 5s": 2, "the rest": 6}, "states_at_the_fermi_level_per_eV_per_atom_of_its_element": {"Y 4d": 0.54, "Rh 4d": 0.5, "Sn 5s": 0.026, "Sn 5p": 0.4}}, "structure": {"cell": {"a": 7.241, "b": 4.625, "c": 7.69}, "sites": [["Y", "4c", 0.0122, 0.25, 0.2034], ["Rh", "4c", 0.3377, 0.25, 0.9336], ["Sn", "4c", 0.2085, 0.25, 0.6028]], "relaxed_in": "r²SCAN", "starting_structure": "a calculated one from the Open Quantum Materials Database"}, "ground_state": {"method": "r²SCAN", "program": "our DFT code", "energy_above_hull_meV_per_atom": 23, "magnetic_order": "none"}, "notes_on_the_results": {"notes": ["Within 1.5 eV of the Fermi level the density of states, per eV and atom and averaged over about 0.1 eV, is highest (0.90) at −0.80 eV. Within 1.5 eV of the Fermi level it is lowest (0.42) at −0.45 eV.", "The remaining notes are on the crystal's structure and ground state.", "Started from a learned potential's guess instead, DFT relaxes the crystal into another form, with space group Pnma and 21.16 Å³ per atom, which is 19 meV per atom lower.", "The crystal lies 23 meV per atom above another structure of this formula, one from the Materials Project in space group P-62m."]}, "run_times": {"this_property": ["Our DFT code, r²SCAN single point with density of states (12 atoms, 200 k-points, 1,134-point k-mesh for the density of states): 46 s on 16 vCPUs (AMD EPYC)."]}}